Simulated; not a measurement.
{"formula": "MoSi2", "space_group": "P6_222", "property": "point defect", "of": {"defect": "P on Si's site"}, "method": {"name": "HSE06 supercell at one k-point, with the atoms relaxed from where r²SCAN left them after a search in PBEsol, and corrected for its size, with r²SCAN's changes of energy in a larger supercell of 162 atoms", "program": "VASP 6.6.1, with our DFT code for the band gap and the permittivities, and pydefect 0.10.1 for the correction", "known_error": "Twenty donors' levels were 0.13 eV from measured ones on average, but the eight deeper than 0.1 eV were 0.3 off and the worst 1.2; those tests had no larger supercell and no relaxation in the hybrid."}, "notes": ["Charges from +1 to −1 were calculated, in a supercell of 72 atoms whose images lie 10.3 Å apart. There, at one mean-value k-point, away from Γ, VASP relaxed 13 defect structures with PBEsol, and then, with r²SCAN, the best at each charge that the defect held. A relaxation stops, often at its first step in the second functional, once it is predicted to gain under 4 meV more in the first or 8 meV in the second, and that gain is counted. One that runs out of steps may have up to 50 meV left. The size correction (after Kumagai and Oba) uses a static permittivity of 47 to 55 by axis.", "A DX centre isn't ruled out, since the search has missed that deep state of charge −1 in other such donors. Only the nearest neighbours are listed, so longer bonds may be left out.", "A shallow level's depth isn't the hybrid's own, since the model takes its mass and permittivity from the study in r²SCAN.", "The remaining notes are on the crystal's structure and ground state.", "A real form can lie above another if it is made at high pressure or temperature. DFT can also misrank two forms, as r²SCAN puts rutile above anatase, and hcp Co above bcc.", "In an intermetallic compound, boride, carbide or silicide of a transition metal, the gap in r²SCAN can be too wide as well as too narrow."], "caution": "Some of these results are doubtful; see the notes after them.", "structure": {"cell": {"a": 4.584, "c": 6.576}, "sites": [["Mo", "3c", 0.5, 0, 0], ["Si", "6i", 0.1639, 0.3278, 0]], "relaxed_in": "r²SCAN", "starting_structure": "a calculated one from the Materials Project"}, "values": {"host_band_gap_eV": 0.54, "stable_charges": [1, 0], "transition_levels": [{"charges": "+1/0", "above_valence_band_eV": 0.54, "below_conduction_band_eV": 0.0, "kind": "shallow donor"}]}, "ground_state": {"method": "r²SCAN", "program": "our DFT code", "energy_above_hull_meV_per_atom": 30, "magnetic_order": "none"}, "notes_on_the_results": {"notes": ["VASP then relaxed the perfect cell and two of the defect's structures in HSE06, on the same lattice. The perfect cell's atoms hardly moved. The valence-band top is the perfect cell's highest level, moved by r²SCAN's step from its k-point to the true top, and the gap of 0.5 eV is HSE06's by our DFT code.", "With r²SCAN, VASP also relaxed the states that are stable or nearly so in a larger supercell, of 162 atoms whose images lie 13.2 Å apart, and corrected them likewise. That changed their energies by −0.01 eV at +1. HSE06 wasn't run in that cell, and its energies at those charges are given the same changes.", "As the Fermi level rises through the gap, the defect's charge goes from +1 to 0. (+1/0) is shallow: no deeper state of its electron was found, and a hydrogen-like model with a calculated band mass of 0.42 free-electron masses binds it by under 0.01 eV. No negative state was found to be stable in the gap.", "Counting from the valence-band top, the study from r²SCAN's energies, in the same gap, has (+1/0) shallow, under 0.01 eV from the conduction-band bottom by a hydrogen-like model.", "At a charge of +1, it has 5 Mo at 2.52 to 2.65 Å and 5 Si at 2.56 to 2.72 Å, where Si had 5 Si at 2.55 to 2.67 Å and 5 Mo at 2.57 to 2.67 Å.", "In HSE06 some of the charge is in a band at a charge of 0, so that state is left out.", "The defect's own relaxation in HSE06 gained 0.00 eV at +1.", "These further numbers aren't settled. A state at a charge of 0 isn't counted, since some of the charge is in a band. If it is counted, then by HSE06's own states, at +1 and 0, (+1/0) lies 0.15 eV inside the conduction band. The energy of so spread an electron depends on the cell. At its one k-point, the perfect crystal's lowest empty level lies 0.46 eV above the conduction-band bottom, and the electron gains up to 0.14 eV by exchange with itself.", "The remaining notes are on the crystal's structure and ground state.", "The crystal lies 30 meV per atom above another structure of this formula, a measured one (COD 1010282) in space group I4/mmm."]}, "run_times": {"this_property": ["Our DFT code, r²SCAN single point (9 atoms, 100 k-points): 3 s on 4 vCPUs (Intel Xeon 6975P-C).", "Our DFT code, HSE06 single point with band energies (9 atoms, 144 k-points, bands at 1 k-point): 24 s on 16 vCPUs (AMD EPYC).", "Our DFT code, r²SCAN single point with band energies (9 atoms, 245 k-points, bands at 4 k-points): 6 s on 4 vCPUs (AMD EPYC).", "Our DFT code, r²SCAN DFPT Γ-point phonons, permittivity and Born charges with their ground state (9 atoms, 384 k-points, 1,152-point k-mesh for the density and further k-points of its own for the field's response): 2.8 min on 4 vCPUs (Intel Xeon Platinum 8488C).", "pydefect, finite-size charge corrections, 14 runs: 1 to 2 s each on 4 vCPUs (AMD EPYC), summing to 26 s.", "Its runs, timed or not, include those on the perfect crystal, and the semilocal search for the defect's structures."]}}